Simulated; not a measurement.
{"fragment": "CH3C(CH2)N", "formula": "C3H5N", "face": "Al₃Ta(110)", "about": "Part of a network of reactions for the thermal atomic layer deposition of Al3Ta on itself. The slab was cut from the crystal at rev-vdW-DF2's lattice (a = 3.846, c = 8.550 Å), and is 8.1 Å thick, with its lowest 57% of atoms held and Al outermost. In rev-vdW-DF2 it had the lowest surface energy of 23 endings of 9 low-index faces that aren't polar, each in its smallest cell, at chemical potentials midway between those of the film's equilibria with its two neighbouring solids. In rev-vdW-DF2's tests of this slab with Cl, CO and an adatom, a finer k-mesh than the energies' moved an energy of adsorption by up to 0.01 eV (0.7%), a wider cell (where the site was the same) by 0.01 eV (0.6%), and more held layers by 0.04 eV (2.3%), where the percentages are of those energies' mean size.", "method": "Plane-wave PAW DFT. rev-vdW-DF2 made the structures and vibrations, from starts that learned potentials proposed, and r²SCAN+rVV10, optB88-vdW and RPBE are single points on those structures. optB88-vdW is close kin to rev-vdW-DF2, so their agreement shows little, and RPBE has no dispersion, so it binds large fragments too weakly. A star marks what is adsorbed. Each fragment is alone in its cell on a clean face, where a film that grows is crowded and rough. Energies are electronic, with no zero-point energy unless they say so. The slab is Al66Ta18, with its lowest 48 atoms held, in a cell of 1.40 nm² by 25 Å, with a dipole correction. Its k-mesh is 2×2 shifted for structures and 3×3 for energies, which are extrapolated from a Gaussian smearing of 0.2 eV. Each energy had a search for lower electronic states. rev-vdW-DF2's also tested for a magnet, and the other methods have spin only where it found one. Free molecules and solids were relaxed in rev-vdW-DF2 too, in cells and meshes of their own, and each method has one cutoff for them and the slab. Atoms count as bonded within 1.22 times the sum of their covalent radii plus 0.1 Å, and hollows of different stacking aren't told apart. Wavenumbers are with the slab held still, so by the reduced mass the stretch of a bond to one of its atoms is too low, by up to about half where that atom is much the lighter.", "search": "The learned potential PET-MAD relaxed 112 starts, which were made by docking it at random sites. It then tried 64 changes to the lowest. Another learned potential relaxed 144 more starts. DFT relaxed 5 of the proposed structures.", "known_errors": ["Against 9 binding energies of H, O and small molecules on Ru, Rh and Ir, derived from measurements, the mean absolute error was 0.33 eV (29% of the mean size) in rev-vdW-DF2, 0.49 (43%) in r²SCAN+rVV10, 0.33 (29%) in optB88-vdW and 0.29 (25%) in RPBE. In rev-vdW-DF2, all of them were too strong. RPBE's error is mostly that of NH₃ and two alkanes, which it binds too weakly or not at all. In rev-vdW-DF2, 7 differences between them of over 0.2 eV (0.61 on average) were 25% off, and 100% had the right sign. So rev-vdW-DF2 missed our pass mark (0.2 eV and 25%, with differences under 50% off and 85% right in sign). Trends between faces are barely tested. No measured case had a halogen, a precursor or a large ligand, or was on Mo or a compound.", "A random 75 early fragments were searched again, about three times as hard and from another seed. In rev-vdW-DF2 that found a state over 0.1 eV lower (3% of a mean formation energy) in 6 of them, by at most 0.8 eV. The larger ones among them had had about 50 to 65 starts on PET-MAD, where later ones have 112."], "first_starts_that_became_something_else_on_PET-MAD": {"cyclo[C(CH3)CH2N]*": 2}, "formation_energy_eV": {"reaction": "3 CH4(g) + NH3(g) → CH3C(CH2)N* + 5 H2(g)", "rev-vdW-DF2": 2.21, "r²SCAN+rVV10": 2.65, "optB88-vdW": 2.04, "RPBE": 3.51, "range": "1.47 eV, 56% of their mean size (0.61 eV without RPBE)", "signs": "agree"}, "in_rev-vdW-DF2": {"bonded": "N to 2 Al and 1 Ta", "bonds_to_the_slab_Å": {"N9–Al(s)": [1.88, 1.88], "N9–Ta(s)": [2.43]}, "own_bonds_Å": {"C1–H2": 1.09, "C1–H3": 1.09, "C1–C4": 1.35, "C4–C5": 1.5, "C5–H6": 1.1, "C5–H7": 1.11, "C5–H8": 1.1, "C4–N9": 1.42}, "bader_charge_e": -1.56, "bader_charges_e": {"C1": -0.09, "H2": -0.01, "H3": 0.02, "C4": 0.33, "C5": 0.01, "H6": 0.01, "H7": -0.01, "H8": 0.0, "N9": -1.83}, "work_function_eV": {"clean": 4.01, "with_it": 3.9}, "d_band_centre_of_the_bonded_atoms_when_clean_eV": 0.47, "largest_move_of_a_slab_atom_Å": 0.15, "wavenumbers_cm-1": "84 89 94 198 218 282 312 478 507 654 681 796 864 973 1000 1015 1229 1345 1371 1417 1424 1596 2891 2943 3024 3026 3132", "poses_and_their_eV_above_it_on_the_structures_mesh": [["N to 2 Al and 1 Ta", 0.0], ["C to 1 Al; N to 2 Al", 0.12], ["N to 2 Al and 1 Ta", 0.13], ["C to 1 Al; N to 2 Al and 1 Ta", 0.18]], "structure_Å": "C1 0.00 0.00 2.70; H2 0.97 -0.18 2.22; H3 0.00 0.47 3.68; C4 -1.16 -0.35 2.10; C5 -2.49 -0.11 2.76; H6 -2.38 0.45 3.70; H7 -3.16 0.46 2.09; H8 -2.98 -1.07 2.98; N9 -1.20 -0.98 0.83; Ta(s) -1.22 0.35 -1.21; Al(s) 0.28 -1.81 0.03; Al(s) -2.70 -1.81 0.04"}, "run_times": ["a search for a fragment's poses with the learned potential PET-MAD (93 atoms): 1,039 s on 16 vCPUs (Intel Xeon).", "relaxations with a learned potential, and not DFT (93 atoms): 13 s on one shared H100.", "rev-vdW-DF2 relaxation of a slab, 6 runs (84 to 93 atoms): 35 to 776 s each on 16 vCPUs (AMD EPYC, Intel Xeon).", "rev-vdW-DF2 single point on a slab, with a search for lower electronic states, 3 runs (84 to 93 atoms): 18 to 782 s each on 16 vCPUs (AMD EPYC, Intel Xeon).", "r²SCAN+rVV10 single point on a slab, with a search for lower electronic states, 2 runs (84 to 93 atoms): 126 to 483 s each on 16 vCPUs (AMD EPYC, Intel Xeon).", "optB88-vdW single point on a slab, with a search for lower electronic states, 2 runs (84 to 93 atoms): 29 to 60 s each on 16 vCPUs (AMD EPYC).", "RPBE single point on a slab, with a search for lower electronic states, 2 runs (84 to 93 atoms): 28 to 96 s each on 16 vCPUs (AMD EPYC, Intel Xeon).", "rev-vdW-DF2 force constants of an adsorbate by finite differences in the DFT code, 2 runs (93 atoms): 435 to 810 s each on 16 vCPUs (AMD EPYC, Intel Xeon)."]}